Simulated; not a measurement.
{"formula": "Sr2Ta2O7", "space_group": "C2/m", "property": "large polarons", "method": {"name": "r²SCAN, by Fröhlich's model and Feynman's solution of it, from the band masses, the Born charges and the vibrations at Γ", "program": "dft", "known_error": "In our tests on six simple semiconductors and halides, the electrons' coupling lay within 20% of the value that follows from measurements in five (listed by Devreese, arXiv:cond-mat/0004497) and was half of it in CuCl (whose measured phonon we took from memory), and holes, edges of d or f bands and compounds of Pb, Bi or Po weren't tested."}, "notes": ["Spin–orbit coupling is left out. Where an edge is made of the levels of Ta, other than s levels, it can change that carrier's mass severalfold, and the other values change with the mass.", "Masses are in electron masses, at the polar phonons' energy from each band edge, and α is the Fröhlich coupling. The model leaves out short-range forces, which can trap a carrier whatever its α.", "Here k is in the reciprocal vectors of the cell that is given.", "The remaining notes are on the crystal's structure and ground state.", "In a wide-gap oxide of Ti, V, Nb, Ta, Mo or W, the gap in r²SCAN is typically 0 to 15% below the measured edge of absorption, by our tests."], "caution": "The crystal's structure or ground state is in some doubt; see the notes after the results.", "values": {"electron_frohlich_coupling": null, "electron_polaron_binding_meV": null, "electron_polaron_mass_m_e": null, "hole_frohlich_coupling": null, "hole_polaron_binding_meV": null, "hole_polaron_mass_m_e": null, "mean_longitudinal_polar_phonon_meV": 59}, "structure": {"cell": {"a": 6.824, "b": 10.348, "c": 5.676, "beta": 101.97}, "sites": [["Sr", "4g", 0, 0.3138, 0], ["Ta", "4i", 0.2509, 0, 0.3928], ["O", "2c", 0, 0, 0.5], ["O", "4i", 0.4347, 0, 0.6979], ["O", "8j", 0.2231, 0.1491, 0.213]], "relaxed_in": "r²SCAN", "starting_structure": "a calculated one from the Alexandria database"}, "ground_state": {"method": "r²SCAN", "program": "dft", "energy_above_hull_meV_per_atom": 109, "magnetic_order": "none"}, "notes_on_the_results": {"notes": ["ε∞ is 3.09 and ε₀ is 9.66, and 1/ε∞ − 1/ε₀, as a mean over directions, is 0.212. The longitudinal polar modes that screen most lie between 25 and 105 meV. One mean stands for them only roughly.", "Electrons, at a point near k = (0.46, 0.04, −0.53): the conductivity mass is 2.2, and α uses ⟨√m⟩² = 3.3. Summed over the polar modes, α is 5.99, and with a mean phonon of 58 meV the length √(ħ/2mω) is 4.5 Å. The polaron is bound by 389 meV, and its mass is 98. With the band's anisotropy, the coupling is taken to add to the polaron's mass as α = 8.45 would in a round band. By direction and band, the masses run from about 0.98 to 15 or more, so one mass stands for them only roughly. The polaron's binding and mass are unsure, since so strongly coupled a carrier may well trap itself and hop, which a large polaron's model doesn't describe. None of these numbers for the electrons counts as a value, since in r²SCAN another valley at Γ, or a flat stretch of the band, lies within 0.05 eV of their edge, and the model leaves that out.", "Holes, at the zone-boundary point k = (0, 1, 0.5): the conductivity mass is 1.9, and α uses ⟨√m⟩² = 2.1. Summed over the polar modes, α is 4.88, and with a mean phonon of 59 meV the length √(ħ/2mω) is 5.5 Å. The polaron is bound by 308 meV, and its mass is 11. With the band's anisotropy, the coupling is taken to add to the polaron's mass as α = 5.79 would in a round band. By direction and band, the masses run from about 0.99 to 4.7 or more, so one mass stands for them only roughly. The polaron's mass is unsure, since at so strong a coupling it rises steeply with any error in α, and the carrier may trap itself. None of these numbers for the holes counts as a value, since in r²SCAN another valley at the zone-boundary point k = (0, 1, 0), or a flat stretch of the band, lies within 0.05 eV of their edge, and the model leaves that out.", "The remaining notes are on the crystal's structure and ground state.", "The crystal lies 109 meV per atom above another structure of this formula, one from the Materials Project in space group Cmc2_1."]}, "run_times": {"this_property": ["r²SCAN DFPT Γ-point phonons, permittivity and Born charges with their ground state (11 atoms, 48 k-points, further k-points of its own for the field's response): 22 s on 16 vCPUs (AMD EPYC).", "r²SCAN single point with band energies, 2 runs (11 atoms, 48 k-points): 9 s (bands at 105 k-points) and 11 s (bands at 393 k-points) on 16 vCPUs (AMD EPYC).", "r²SCAN single point with band energies, 6 runs (11 atoms, 48 k-points): from 5 s (bands at 5 k-points) to 11 s (bands at 45 k-points) on 4 vCPUs (AMD EPYC), summing to 46 s.", "Together these used 14 vCPU-minutes."]}}